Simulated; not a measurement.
{"formula": "Na2ZnSi2O6", "space_group": "C2/c", "property": "electric field gradients and quadrupole couplings", "method": {"name": "r²SCAN", "program": "dft", "known_error": "In our tests on 74 crystals, 83 quadrupole couplings of various elements lay typically 10% from the measured ones, and within 25% four times in five, though small ones can be far off."}, "notes": ["The gradients are for atoms at rest. Vzz is the tensor's principal value of largest size. A coupling is the size of eQVzz/h, for the isotope's tabulated quadrupole moment Q (Stone, IAEA, INDC(NDS)-0833, 2021). A site's number counts its element's sites in the structure's order.", "The remaining notes are on the crystal's structure and ground state.", "A real form can lie above another if it is made at high pressure or temperature. DFT can also misrank two forms, as r²SCAN puts rutile above anatase, and hcp Co above bcc.", "The gap in r²SCAN is typically 20 to 30% too narrow, by our tests."], "caution": "Some of these results are doubtful; see the notes after them.", "structure": {"cell": {"a": 6.135, "b": 9.523, "c": 9.905, "beta": 92.62}, "sites": [["Na", "8f", 0.0643, 0.3237, 0.1052], ["Zn", "4e", 0, 0.7297, 0.25], ["Si", "8f", 0.1523, 0.0145, 0.1384], ["O", "4a", 0, 0, 0], ["O", "4e", 0, 0.0922, 0.25], ["O", "8f", 0.151, 0.3791, 0.8911], ["O", "8f", 0.2282, 0.1378, 0.6925]], "relaxed_in": "r²SCAN", "starting_structure": "a calculated one from the Materials Project"}, "values": {"sites": {"Na": {"Vzz_1e21_V_per_m2": 1.73, "asymmetry": 0.82, "Vzz_axis": "at 82° to its shortest bond (to O)", "isotope": "23Na", "quadrupole_coupling_size_MHz": 4.34, "highest_NQR_line_MHz": 2.4}, "Zn": {"Vzz_1e21_V_per_m2": 4.21, "asymmetry": 0.32, "isotope": "67Zn", "quadrupole_coupling_size_MHz": 12.4, "highest_NQR_line_MHz": 3.66}, "Si": {"Vzz_1e21_V_per_m2": -2.98, "asymmetry": 0.59}, "O1": {"Vzz_1e21_V_per_m2": 9.32, "asymmetry": 0.03, "isotope": "17O", "quadrupole_coupling_size_MHz": 5.77, "highest_NQR_line_MHz": 1.73}, "O2": {"Vzz_1e21_V_per_m2": 7.48, "asymmetry": 0.5, "isotope": "17O", "quadrupole_coupling_size_MHz": 4.63, "highest_NQR_line_MHz": 1.33}, "O3": {"Vzz_1e21_V_per_m2": 5.63, "asymmetry": 0.37, "isotope": "17O", "quadrupole_coupling_size_MHz": 3.48, "highest_NQR_line_MHz": 1.02}, "O4": {"Vzz_1e21_V_per_m2": 5.04, "asymmetry": 0.59, "isotope": "17O", "quadrupole_coupling_size_MHz": 3.12, "highest_NQR_line_MHz": 0.883}}}, "ground_state": {"method": "r²SCAN", "program": "dft", "energy_above_hull_meV_per_atom": 13, "magnetic_order": "none"}, "notes_on_the_results": {"notes": ["Where the asymmetry is near 1, Vzz's sign and axis say little.", "The remaining notes are on the crystal's structure and ground state.", "The crystal lies 13 meV per atom above another structure of this formula, a measured one (COD 1527135) in space group Fdd2."]}, "run_times": {"this_property": ["r²SCAN single point with electric field gradients (22 atoms, 128 k-points): 9 s on 16 vCPUs (AMD EPYC)."]}}